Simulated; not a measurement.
{"formula": "KCeCdSe3", "space_group": "Cmcm", "property": "magnetic ordering temperature, exchange couplings and magnons", "method": {"name": "r²SCAN+rVV10 fit to collinear orders' energies, with a classical Monte Carlo", "program": "The DFT code and UppASD 6.0.2", "known_error": "Our tests had too few crystals with such spins to give its error."}, "notes": ["These values belong to the calculated collinear order, which may well not be the real one, and another order would have others.", "The couplings are from the energies of collinear orders, with the relaxed crystal held. 12 runs were made, in cells of up to 24 atoms. The k-meshes have 12 to 24 points.", "The Curie–Weiss temperature is much rougher than an ordering temperature, and can have the wrong sign where couplings compete.", "With the same couplings, quantum spins S would have mean-field and Curie–Weiss temperatures (S + 1)/S times as large as these classical ones.", "The remaining notes are on the crystal's structure and ground state.", "r²SCAN leaves the 4f electron of trivalent Ce at the Fermi level, which can make an insulator a metal. A partly filled 4f shell has several states in r²SCAN, and a calculation can end in one that is up to 0.1 eV per atom above the lowest.", "r²SCAN+rVV10 can choose the wrong magnetic order, or give one to a crystal that really has none."], "caution": "Some of these results are doubtful; see the notes after them.", "values": {"neel_temperature_K": null}, "structure": {"cell": {"a": 4.357, "b": 14.429, "c": 11.402}, "sites": [["K", "4c", 0, 0.2517, 0.25], ["Ce", "4a", 0, 0, 0], ["Cd", "4c", 0, 0.5356, 0.25], ["Se", "4c", 0, 0.9258, 0.25], ["Se", "8f", 0, 0.3661, 0.5589]], "relaxed_in": "r²SCAN+rVV10", "starting_structure": "a calculated one from the Open Quantum Materials Database"}, "ground_state": {"method": "r²SCAN+rVV10", "program": "dft", "energy_above_hull_meV_per_atom": 33, "magnetic_order": "antiferromagnetic", "kind_of_order_is_decided_in_this_method": false}, "notes_on_the_results": {"notes": ["Those differ slightly, which adds to the error of any difference between the runs, and can by itself fail a check.", "Because of the f moments of Ce, none of the figures below is given as a value.", "They are fitted to E = −Σ J e·e over pairs of unit vectors, so a positive J favours parallel spins. There are 4 couplings, out to 7.5 Å, which take in those of longer bonds. Of the couplings, 2 are too small to tell from none, and taken as none. The model lacks a coupling between spins two steps apart along a row of neighbours, at 8.7 Å, which no order in a merely doubled cell can show. The fit misses the energies by 0.01 meV per spin, where those energies span 1.1 meV per spin. The spins are Ce 1.0 μB, by the orders' net moments. Spin–orbit coupling is left out, and the functional describes the f moments of Ce badly, so what follows may be far from the truth.", "The chief couplings in meV, each with the first atom's number of such neighbours and how their spins lie: Ce–Ce −0.34 (2 at 4.36 Å, opposed), −0.20 (2 at 5.70 Å, opposed).", "All of one atom's couplings add up to: Ce +1.08 meV. In such a sum each counts as positive where it favours this order. In the model, parallel spins lie 1.1 meV per spin above this order, with the structure held.", "In the model this order is stable against every small turn, so no spiral, canting or other order lies lower. But the coupling that the model lacks, two steps along a row, can turn such an order into a spiral, and usually lowers the ordering temperature. So a spiral isn't ruled out for the crystal.", "In a classical Monte Carlo (UppASD) it orders at 1.7 K, against 4.2 K in mean field. In one direction its order has next to no stiffness, since its layers or chains are hardly coupled or since couplings cancel, and a lone layer or chain of such spins never quite orders. So the Monte Carlo's figure is only an estimate: the temperature at which the order spreads across the finite sample that was simulated, or across one of its layers. Whether and where the real crystal orders would depend on its anisotropy and on quantum fluctuations, which are left out. The Curie–Weiss temperature is −4.2 K for these classical spins.", "Magnons, by UppASD's linear spin-wave theory without anisotropy: their band is 2.2 meV wide, and long waves travel at 1.1 km/s in the fastest direction. The long waves' speed in the slowest direction couldn't be settled.", "The remaining notes are on the crystal's structure and ground state.", "The magnetic order is undecided, since the lowest states are too close to rank with confidence.", "The gap depends on the order: in r²SCAN+rVV10 and on the same k-points, another state, with a net moment of 1.0 μB per formula unit, has a gap that is 0.12 eV narrower.", "Beside the open 4f shell of trivalent Ce, the gap in r²SCAN+rVV10 usually opens at the 4f levels, and one of this size was typically a third of HSE06's in our tests."]}, "run_times": {"this_property": ["r²SCAN+rVV10 single point, 5 runs (24 atoms, spin-polarised): from 13 s to 58 s (both of those: 12 k-points) on 16 vCPUs, summing to 2.5 min.", "r²SCAN+rVV10 single point, 5 runs (spin-polarised): from 2.0 min (12 atoms, 24 k-points) to 6.7 min (24 atoms, 12 k-points) on 4 vCPUs (Intel Xeon), summing to 20 min.", "r²SCAN+rVV10 single point, 2 runs (24 atoms, 24 k-points, spin-polarised): 1.7 to 2.6 min each on 16 vCPUs (Intel Xeon).", "UppASD, classical Heisenberg Monte Carlo temperature scan with the model's ground state and spin waves (4 spins and 8 couplings per cell, supercells of some thousands of spins): 42 s on 16 vCPUs (Intel Xeon).", "Together these used 3.3 vCPU-hours."]}}